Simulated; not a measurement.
{"material": "amorphous Sc₀.₇Er₀.₃O₁.₅ on GaN", "family": "amorphous insulators on GaN and silicon carbide", "design": {"channel": "GaN", "host": "Sc", "guest": "Er", "share": 0.3, "nitrogen": 0}, "what": "one cell of amorphous Sc₀.₇Er₀.₃O₁.₅", "formula": "Er12Sc28O60", "method": "Quenched from the melt with the learned potential PET-MAD, which also gave the vibrations, and relaxed with its cell in r²SCAN (our DFT code). The gap with vibrations is from one snapshot, so its difference from the gap at rest is noisy. A gap is at Γ. It passes over one filled level for every 20 anions, and up to as many empty ones that are spread over fewer than ten atoms. Our DFT code is version 0.2.0, and VASP is version 6.6.1, in our patched build r10. PET-MAD gives forces in two ways, as the gradient of its energy and by a quicker direct prediction, which needn't agree with it. This cell was quenched with the gradient, and the glasses in the method's own check against measurements with the direct forces. The optical permittivity is from r²SCAN in VASP.", "check_against_measurements": {"summary": "Barriers for holes were compared with 18 photoemission values from three groups, mostly of simple oxides on GaN. A change of insulator within one group's values was 0.63 eV off, against 1.03 eV for predicting no change, but among the metal oxides alone it was hardly better than predicting no change. Barriers for electrons failed the same check (1.6 eV off, no better than no change), and oxynitrides, the interface's own dipole and the other properties are unchecked.", "properties": {"barrier for holes": {"bar": "missed, with an error in a change of 0.63 eV, where 0.5 was allowed and predicting no change gives 1.03", "least_change_taken_as_resolved": "0.65 eV"}}, "failed": {"barrier for electrons": "an error in a change of 1.63 eV, against a bar of 0.50 and 1.60 for predicting no change"}}, "known_limit": "Against 12 measured cases on GaN and SiC, ten of this method's conduction edges were within about 0.8 eV, as often high as low. MgO's was about 3 eV too low, and that of an oxide of Al and Ti 1.5 eV too high. So a change in the barrier for electrons between insulators was no better than predicting none. Where our DFT code holds a lanthanide's 4f shell in the core, it uses pslibrary's PAW files with an added f projector. That projector was set by agreement with VASP, so a repeat in VASP isn't wholly independent.", "caveats": ["The learned potential treated Er as Y. DFT has Er with its 4f shell in the core, so the edges leave out any 4f levels.", "By our own rule, a cell is partly crystallised if its cations' strongest Bragg peak is over half a perfect crystal's. Glassy ones have 0.15 to 0.4 of it, and some lie between.", "The hybrid's gaps of these glasses can miss those of real films by about 2 eV either way. Silica's is 9.9 eV against a measured 8.9 (Afanas'ev and Stesmans, 2000), and MgO's barriers on GaN are 2.3 eV for holes and 0.1 for electrons, against a measured 1.2 and 2.8 (Supardan and colleagues, 2019)."], "quench_ps": 14.4, "partly_crystallised": false, "density_g_cm3": 5.297, "optical_permittivity_zz": 4.005, "gap_ev": {"r2scan": 4.24, "hse06": 5.395, "dielectric_dependent_pbe0": 6.148, "dielectric_dependent_pbe0_with_vibrations": 6.0}, "cations": {"Er": {"anions_around": 6.667, "median_bond_angstrom": 2.265}, "Sc": {"anions_around": 5.464, "median_bond_angstrom": 2.093}}, "largest_force_left_ev_angstrom": 0.03, "structure_from_learned_potential": {"lattice_angstrom": [[11.058, 0.0, 0.0], [0.0, 11.058, 0.0], [0.0, 0.0, 11.058]], "sites_fractional": [["O", 0.2008, 0.1071, 0.4478], ["Er", 0.2224, 0.9895, 0.0042], ["Sc", 0.2892, 0.1335, 0.2792], ["O", 0.6374, 0.7677, 0.0723], ["Er", 0.2638, 0.5061, 0.6091], ["O", 0.6509, 0.517, 0.1928], ["Sc", 0.9925, 0.3188, 0.6526], ["Er", 0.2512, 0.4122, 0.125], ["O", 0.9107, 0.1888, 0.3001], ["Sc", 0.5063, 0.6819, 0.5786], ["Sc", 0.13, 0.816, 0.7162], ["O", 0.8279, 0.6937, 0.2816], ["O", 0.9296, 0.1574, 0.5479], ["O", 0.8171, 0.9756, 0.0696], ["O", 0.3879, 0.2696, 0.2109], ["Sc", 0.2565, 0.7047, 0.9625], ["O", 0.9591, 0.8849, 0.7114], ["O", 0.2089, 0.8104, 0.3666], ["Sc", 0.2452, 0.1469, 0.6184], ["O", 0.6773, 0.9073, 0.2958], ["O", 0.5857, 0.0382, 0.0906], ["Sc", 0.9596, 0.6037, 0.183], ["O", 0.6469, 0.1346, 0.3646], ["O", 0.3687, 0.603, 0.4689], ["O", 0.5402, 0.8628, 0.8469], ["O", 0.5974, 0.3839, 0.7152], ["O", 0.0887, 0.4211, 0.5152], ["O", 0.1333, 0.5461, 0.2564], ["O", 0.6376, 0.6946, 0.4564], ["Sc", 0.779, 0.8253, 0.1618], ["Sc", 0.0157, 0.0782, 0.3972], ["Sc", 0.0257, 0.5504, 0.8878], ["O", 0.0764, 0.7271, 0.8767], ["O", 0.3773, 0.3569, 0.9637], ["O", 0.1025, 0.4471, 0.7486], ["O", 0.8353, 0.0673, 0.8287], ["Sc", 0.5772, 0.0214, 0.4883], ["O", 0.676, 0.1405, 0.6052], ["Sc", 0.0261, 0.1871, 0.1393], ["Sc", 0.0886, 0.8604, 0.238], ["O", 0.1885, 0.5367, 0.9791], ["O", 0.1029, 0.2886, 0.0076], ["O", 0.9642, 0.782, 0.1176], ["Sc", 0.7541, 0.4678, 0.7466], ["Er", 0.7386, 0.1248, 0.187], ["O", 0.0977, 0.1931, 0.7298], ["Sc", 0.8034, 0.7529, 0.6903], ["Sc", 0.0535, 0.4007, 0.3423], ["Er", 0.4623, 0.1834, 0.0275], ["O", 0.6709, 0.5035, 0.9224], ["Sc", 0.8468, 0.0318, 0.6553], ["Sc", 0.5323, 0.3808, 0.2539], ["O", 0.9095, 0.5247, 0.032], ["Sc", 0.9863, 0.5727, 0.5948], ["O", 0.9481, 0.9178, 0.3651], ["O", 0.3114, 0.1139, 0.8779], ["Sc", 0.4995, 0.9295, 0.2153], ["Sc", 0.5219, 0.6401, 0.1405], ["O", 0.4539, 0.8565, 0.5719], ["O", 0.6254, 0.2881, 0.1209], ["O", 0.1197, 0.0412, 0.2227], ["O", 0.1483, 0.28, 0.2498], ["Sc", 0.7871, 0.8176, 0.4217], ["Er", 0.7452, 0.5455, 0.3937], ["O", 0.55, 0.1283, 0.8439], ["O", 0.4478, 0.6407, 0.9715], ["Er", 0.7605, 0.2556, 0.4661], ["O", 0.0395, 0.0567, 0.9831], ["Sc", 0.5309, 0.2211, 0.6927], ["Er", 0.9464, 0.8829, 0.9325], ["Sc", 0.9393, 0.198, 0.9], ["Er", 0.4797, 0.4798, 0.8472], ["Er", 0.6727, 0.9878, 0.9198], ["Sc", 0.7531, 0.4207, 0.0647], ["O", 0.7381, 0.9065, 0.5777], ["O", 0.896, 0.5981, 0.7519], ["O", 0.8442, 0.4266, 0.5666], ["O", 0.3971, 0.519, 0.2141], ["Er", 0.2195, 0.301, 0.8505], ["O", 0.3335, 0.3132, 0.6775], ["O", 0.2088, 0.8087, 0.1], ["Sc", 0.3079, 0.917, 0.4759], ["O", 0.3567, 0.0416, 0.134], ["O", 0.4229, 0.0083, 0.3636], ["O", 0.3965, 0.5951, 0.7161], ["O", 0.2267, 0.9574, 0.6367], ["Er", 0.4049, 0.9601, 0.757], ["O", 0.4299, 0.096, 0.5992], ["O", 0.1382, 0.6687, 0.616], ["O", 0.8727, 0.687, 0.5254], ["O", 0.6508, 0.6469, 0.7159], ["Sc", 0.619, 0.712, 0.8939], ["O", 0.8975, 0.4576, 0.286], ["O", 0.2647, 0.8565, 0.8545], ["Sc", 0.3029, 0.6557, 0.3142], ["O", 0.4346, 0.7622, 0.2398], ["O", 0.6252, 0.3879, 0.4058], ["O", 0.8603, 0.2434, 0.0572], ["O", 0.8786, 0.336, 0.7971], ["O", 0.7756, 0.8102, 0.8668]]}, "structure_after_r2scan": {"lattice_angstrom": [[10.881, 0.232, 0.015], [0.232, 11.04, -0.07], [0.015, -0.07, 11.033]], "sites_fractional": [["O", 0.2012, 0.1091, 0.4453], ["Er", 0.2261, 0.99, 0.9951], ["Sc", 0.2899, 0.1329, 0.2761], ["O", 0.6288, 0.778, 0.0852], ["Er", 0.267, 0.4982, 0.6151], ["O", 0.6574, 0.5119, 0.1971], ["Sc", 0.9899, 0.3178, 0.6532], ["Er", 0.2531, 0.4112, 0.1249], ["O", 0.9021, 0.1879, 0.2999], ["Sc", 0.5035, 0.6703, 0.5831], ["Sc", 0.1316, 0.815, 0.7113], ["O", 0.8228, 0.6947, 0.2805], ["O", 0.9323, 0.1585, 0.5481], ["O", 0.8192, 0.9778, 0.0693], ["O", 0.3897, 0.2674, 0.2088], ["Sc", 0.2573, 0.7038, 0.9565], ["O", 0.9549, 0.8821, 0.7116], ["O", 0.2083, 0.8104, 0.3661], ["Sc", 0.2426, 0.1446, 0.6177], ["O", 0.6721, 0.9195, 0.3057], ["O", 0.5876, 0.0404, 0.0896], ["Sc", 0.9608, 0.6035, 0.1848], ["O", 0.637, 0.1612, 0.3499], ["O", 0.3704, 0.5849, 0.4744], ["O", 0.5385, 0.8687, 0.8544], ["O", 0.5929, 0.384, 0.7207], ["O", 0.0947, 0.4148, 0.5216], ["O", 0.1401, 0.5481, 0.2602], ["O", 0.6359, 0.6956, 0.4615], ["Sc", 0.7802, 0.8329, 0.1661], ["Sc", 0.0147, 0.076, 0.3942], ["Sc", 0.025, 0.5533, 0.8902], ["O", 0.0779, 0.7277, 0.8732], ["O", 0.3758, 0.3559, 0.9634], ["O", 0.1029, 0.4453, 0.7525], ["O", 0.8341, 0.0671, 0.8283], ["Sc", 0.5836, 0.0345, 0.4633], ["O", 0.6781, 0.1474, 0.5903], ["Sc", 0.026, 0.1898, 0.1391], ["Sc", 0.0919, 0.861, 0.2323], ["O", 0.1876, 0.5384, 0.985], ["O", 0.1092, 0.2835, 0.0076], ["O", 0.9648, 0.7795, 0.1167], ["Sc", 0.7493, 0.4703, 0.7443], ["Er", 0.7376, 0.1325, 0.1791], ["O", 0.0937, 0.1923, 0.7388], ["Sc", 0.7999, 0.7561, 0.6929], ["Sc", 0.0654, 0.4064, 0.3472], ["Er", 0.4604, 0.1814, 0.025], ["O", 0.6705, 0.5097, 0.9243], ["Sc", 0.8436, 0.0352, 0.6525], ["Sc", 0.5366, 0.3738, 0.2567], ["O", 0.9103, 0.5231, 0.0349], ["Sc", 0.9888, 0.5701, 0.5992], ["O", 0.9437, 0.9174, 0.3612], ["O", 0.313, 0.1123, 0.8715], ["Sc", 0.4999, 0.9214, 0.2043], ["Sc", 0.5242, 0.6368, 0.1461], ["O", 0.4338, 0.8374, 0.5816], ["O", 0.6235, 0.2895, 0.1097], ["O", 0.1186, 0.042, 0.2242], ["O", 0.15, 0.2811, 0.247], ["Sc", 0.7866, 0.8159, 0.4253], ["Er", 0.7464, 0.5473, 0.3934], ["O", 0.5541, 0.1323, 0.8421], ["O", 0.4493, 0.644, 0.9761], ["Er", 0.7644, 0.2613, 0.4598], ["O", 0.0399, 0.0521, 0.9832], ["Sc", 0.5285, 0.2206, 0.6896], ["Er", 0.9481, 0.8825, 0.9332], ["Sc", 0.9448, 0.1944, 0.8943], ["Er", 0.48, 0.479, 0.8588], ["Er", 0.6734, 0.9899, 0.919], ["Sc", 0.7564, 0.4195, 0.0613], ["O", 0.7345, 0.9098, 0.579], ["O", 0.8934, 0.5992, 0.7538], ["O", 0.842, 0.427, 0.5669], ["O", 0.4003, 0.5145, 0.2123], ["Er", 0.2213, 0.3002, 0.8501], ["O", 0.3329, 0.3063, 0.6766], ["O", 0.2117, 0.8156, 0.0919], ["Sc", 0.3093, 0.9172, 0.4731], ["O", 0.3564, 0.0407, 0.1269], ["O", 0.425, 0.0065, 0.3573], ["O", 0.3893, 0.5877, 0.7283], ["O", 0.2197, 0.9607, 0.6333], ["Er", 0.4043, 0.9557, 0.7503], ["O", 0.4315, 0.0878, 0.5948], ["O", 0.1398, 0.6625, 0.6156], ["O", 0.8728, 0.6852, 0.5263], ["O", 0.6475, 0.6502, 0.7205], ["Sc", 0.6182, 0.7146, 0.9012], ["O", 0.9058, 0.4607, 0.2919], ["O", 0.2657, 0.8562, 0.8479], ["Sc", 0.3052, 0.6486, 0.3221], ["O", 0.4349, 0.7573, 0.2501], ["O", 0.627, 0.3989, 0.4109], ["O", 0.8621, 0.2452, 0.0558], ["O", 0.876, 0.3373, 0.7981], ["O", 0.7763, 0.8094, 0.8741]]}, "run_times": ["r²SCAN and HSE06 on the channel's crystal in our DFT code (4 atoms): 11 s on 16 vCPUs (Intel Xeon).", "melt and quench of the insulator on the channel with PET-MAD, 10 runs (287 atoms): 1,365 to 4,571 s each on 16 vCPUs (AMD EPYC).", "r²SCAN relaxation of the stack in our DFT code, 10 runs (377 atoms): 403 to 1,712 s each on 16 vCPUs (AMD EPYC, Intel Xeon).", "melt, quench and vibrations of the glass with PET-MAD, on its energy's gradient, 6 runs (100 atoms): 4,101 to 4,257 s each on 4 vCPUs (AMD EPYC).", "r²SCAN relaxation of the glass in our DFT code, 6 runs (100 atoms): 101 to 444 s each on 16 vCPUs (AMD EPYC, Intel Xeon).", "levels of the glass in our DFT code, once with HSE06 and twice with dielectric-dependent PBE0, 6 runs (100 atoms): 224 to 337 s each on 16 vCPUs (AMD EPYC)."]}